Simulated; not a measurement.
{"formula": "CuTiF6", "space_group": "C2/c", "property": "magnetic ground state among collinear orders", "method": {"name": "r²SCAN", "program": "dft", "known_error": "On insulators without a U in our tests, it told rightly whether a magnet has a net moment or is an antiferromagnet in 124 of 135, missed measured ordered moments by 0.4 μB on average, and gave an order to 9 of 22 that really have none. Its competing phases and elements may have used any of our builds. Put on one zero, their energies agreed within 0.13 meV per atom in nine of ten, but about one magnetic run in fifty ended in another state."}, "notes": ["The moments are spins alone, and a site's is that within a sphere whose radius is about 0.4 of its atom's shortest bond.", "A label such as F1 counts that element's sites, in the structure's order."], "caution": "Some of these results are doubtful; see the notes after them.", "values": {"magnetic_order": "antiferromagnetic", "kind_of_order_is_decided_in_this_method": false, "net_moment_μB_per_formula_unit": 0.0, "site_moments_μB": {"Cu": [0.8, -0.8], "F1": [0.04, -0.04], "F3": [0.04, -0.04]}, "list_of_orders_from_another_structure_or_filling": [{"order": "spins opposed in 2/3 of the Cu–Cu pairs at 4.90 Å and 1/3 at 5.38 Å", "energy_meV_per_magnetic_atom": -74}, {"order": "spins opposed in 2/3 of the Cu–Cu pairs at 4.90 Å and 2/3 at 5.38 Å", "energy_meV_per_magnetic_atom": -72}, {"order": "parallel spins", "energy_meV_per_magnetic_atom": 0}, {"order": "spins opposed in none of the Cu–Cu pairs at 4.90 Å and half at 5.38 Å", "energy_meV_per_magnetic_atom": 21}, {"order": "the ground state's order (spins opposed in none of the Cu–Cu pairs at 4.90 Å and all at 5.38 Å)", "energy_meV_per_magnetic_atom": 49}]}, "structure": {"cell": {"a": 4.962, "b": 8.457, "c": 9.263, "beta": 94.75}, "sites": [["Cu", "4e", 0, 0.3263, 0.25], ["Ti", "4a", 0, 0, 0], ["F", "8f", 0.1273, 0.1626, 0.3814], ["F", "8f", 0.1573, 0.1466, 0.8879], ["F", "8f", 0.1767, 0.484, 0.3759]], "relaxed_in": "r²SCAN", "starting_structure": "a calculated one from the Alexandria database"}, "ground_state": {"method": "r²SCAN", "program": "dft", "energy_above_hull_meV_per_atom": 10}, "notes_on_the_results": {"notes": ["The lowest orders lie so close that the rougher and the final runs rank them differently, so the kind of order isn't decided.", "By their coarse meshes of k-points, the list's energies can be several meV off.", "The crystal's relaxation began in space group P-31c with 16 atoms in the primitive cell, and didn't keep that symmetry.", "The crystal lies 10 meV per atom above another structure of this formula, one from the Materials Project in space group P-1.", "Spins are parallel out to 4.96 Å, and opposed in all of the Cu–Cu pairs at 5.23 Å and in all at 5.49 Å. The spins form alternating (001) layers, 4.6 Å apart.", "This is the lowest state found from 14 collinear starts. The list's distances and energies, per Cu, are from rougher runs with fewer k-points, on the structure to which parallel spins first relaxed. With the two compared states relaxed and with the full k-points, this state lies 1.5 meV per Cu below parallel spins. The order that is lowest in the list ends 0.3 meV per Cu above this one. The list leaves out further states, from −39 up. In the list, the states at 0, +21 and +49 are metals.", "This order ends lower than in the list, after a relaxation that strains the crystal by up to 5.2% and shifts atoms by up to 0.11 Å.", "Parallel spins gain 236 meV per Cu on leaving the crystal's symmetry, under which the electrons share a degenerate level's orbitals equally. That comes from filling some of those orbitals rather than others, together with the distortion, and mostly from the filling if the atoms hardly move. The comparison of the orders allows for it.", "The list is from before parallel spins gained 236 meV per Cu, so its differences hold much of that gain, and aren't couplings of the spins.", "Without a U, the gap in r²SCAN of a compound with moments on an open d shell can be several times too narrow."]}}